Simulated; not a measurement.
{"series": "A free film of monoclinic (P2₁/c) Hf0.5Zr0.5O2 with (001) faces, 6 layers of cations thick, at its crystal's own lattice, with n × (O replaced by NH) on each face of the cell", "what_changes": "the number n", "about": "These values are gathered from the members' own records, and the series may have further members that aren't given here. A pair of members is compared in the methods that have both. The methods disagree on it if two put it in opposite orders, each by more than any stated margin, and it's otherwise too close to tell if one is within that margin. Signs are counted likewise. A percentage is null where the mean size is within the margin. Agreement between methods doesn't show that they're right.", "quantities": [{"quantity": "the mean surface energy of its two faces, against free NH3 and H2O at 0 K, in J/m²", "methods_and_checks": ["Single points, in VASP unless another code is named, on r²SCAN+rVV10 structures that the learned potential PET-MAD searched, at 0 K with static nuclei. One-shot HSE06 is HSE06's energy and levels on r²SCAN+rVV10's orbitals, without self-consistency. It hasn't been checked against measurements. A search with twice the effort, from another seed, found a lower form, by over 0.02 J/m², in 3 of 34 films with an ending or moved ions that keep their phase. The largest gain was 0.09 J/m², or 8% of their mean surface energy. The records give the forms so found, but a film with no such start may have missed as much."], "members": [{"member": "n = 1", "r²SCAN+rVV10": 2.575, "r²SCAN": 2.342, "PBEsol": 2.244, "LDA": 2.518, "one-shot HSE06": 2.175, "HSE06": 2.174}, {"member": "n = 2", "r²SCAN+rVV10": 3.166, "r²SCAN": 2.955, "PBEsol": 2.725, "LDA": 2.992, "one-shot HSE06": 2.694, "HSE06": 2.691}], "agreement": {"margin": 0.02, "all methods": {"on_each_member's_sign": {"agree": 2, "disagree": 0}, "on_each_pair's_order": {"agree": 1, "disagree": 0}}, "r²SCAN against r²SCAN+rVV10": {"on_each_member's_sign": {"agree": 2, "disagree": 0}, "on_each_pair's_order": {"agree": 1, "disagree": 0}, "mean_difference": -0.222, "mean_absolute_difference_as_percent_of_the_mean_size": 7.7, "mean_absolute_difference_in_changes_between_members_as_percent_of_their_mean_size": 3.7}, "PBEsol against r²SCAN+rVV10": {"on_each_member's_sign": {"agree": 2, "disagree": 0}, "on_each_pair's_order": {"agree": 1, "disagree": 0}, "mean_difference": -0.386, "mean_absolute_difference_as_percent_of_the_mean_size": 13.4, "mean_absolute_difference_in_changes_between_members_as_percent_of_their_mean_size": 18.6}, "LDA against r²SCAN+rVV10": {"on_each_member's_sign": {"agree": 2, "disagree": 0}, "on_each_pair's_order": {"agree": 1, "disagree": 0}, "mean_difference": -0.116, "mean_absolute_difference_as_percent_of_the_mean_size": 4.0, "mean_absolute_difference_in_changes_between_members_as_percent_of_their_mean_size": 19.8}, "one-shot HSE06 against r²SCAN+rVV10": {"on_each_member's_sign": {"agree": 2, "disagree": 0}, "on_each_pair's_order": {"agree": 1, "disagree": 0}, "mean_difference": -0.436, "mean_absolute_difference_as_percent_of_the_mean_size": 15.2, "mean_absolute_difference_in_changes_between_members_as_percent_of_their_mean_size": 12.2}, "HSE06 against r²SCAN+rVV10": {"on_each_member's_sign": {"agree": 2, "disagree": 0}, "on_each_pair's_order": {"agree": 1, "disagree": 0}, "mean_difference": -0.438, "mean_absolute_difference_as_percent_of_the_mean_size": 15.3, "mean_absolute_difference_in_changes_between_members_as_percent_of_their_mean_size": 12.5}}}, {"quantity": "the film's energy over the compound's usual crystal, against free NH3 and H2O at 0 K, in meV per cation", "methods_and_checks": ["Single points, in VASP unless another code is named, on r²SCAN+rVV10 structures that the learned potential PET-MAD searched, at 0 K with static nuclei. One-shot HSE06 is HSE06's energy and levels on r²SCAN+rVV10's orbitals, without self-consistency. It hasn't been checked against measurements. A search with twice the effort, from another seed, found a lower form, by over 0.02 J/m², in 3 of 34 films with an ending or moved ions that keep their phase. The largest gain was 0.09 J/m², or 8% of their mean surface energy. The records give the forms so found, but a film with no such start may have missed as much."], "members": [{"member": "n = 1", "r²SCAN+rVV10": 713.1, "r²SCAN": 648.5, "PBEsol": 621.2, "LDA": 697.2, "one-shot HSE06": 602.1, "HSE06": 601.7}, {"member": "n = 2", "r²SCAN+rVV10": 876.5, "r²SCAN": 818.0, "PBEsol": 754.4, "LDA": 828.2, "one-shot HSE06": 745.7, "HSE06": 745.0}], "agreement": {"margin": 3.0, "all methods": {"on_each_member's_sign": {"agree": 2, "disagree": 0}, "on_each_pair's_order": {"agree": 1, "disagree": 0}}, "r²SCAN against r²SCAN+rVV10": {"on_each_member's_sign": {"agree": 2, "disagree": 0}, "on_each_pair's_order": {"agree": 1, "disagree": 0}, "mean_difference": -61.6, "mean_absolute_difference_as_percent_of_the_mean_size": 7.7, "mean_absolute_difference_in_changes_between_members_as_percent_of_their_mean_size": 3.7}, "PBEsol against r²SCAN+rVV10": {"on_each_member's_sign": {"agree": 2, "disagree": 0}, "on_each_pair's_order": {"agree": 1, "disagree": 0}, "mean_difference": -107.0, "mean_absolute_difference_as_percent_of_the_mean_size": 13.5, "mean_absolute_difference_in_changes_between_members_as_percent_of_their_mean_size": 18.5}, "LDA against r²SCAN+rVV10": {"on_each_member's_sign": {"agree": 2, "disagree": 0}, "on_each_pair's_order": {"agree": 1, "disagree": 0}, "mean_difference": -32.1, "mean_absolute_difference_as_percent_of_the_mean_size": 4.0, "mean_absolute_difference_in_changes_between_members_as_percent_of_their_mean_size": 19.8}, "one-shot HSE06 against r²SCAN+rVV10": {"on_each_member's_sign": {"agree": 2, "disagree": 0}, "on_each_pair's_order": {"agree": 1, "disagree": 0}, "mean_difference": -121.0, "mean_absolute_difference_as_percent_of_the_mean_size": 15.2, "mean_absolute_difference_in_changes_between_members_as_percent_of_their_mean_size": 12.1}, "HSE06 against r²SCAN+rVV10": {"on_each_member's_sign": {"agree": 2, "disagree": 0}, "on_each_pair's_order": {"agree": 1, "disagree": 0}, "mean_difference": -121.0, "mean_absolute_difference_as_percent_of_the_mean_size": 15.3, "mean_absolute_difference_in_changes_between_members_as_percent_of_their_mean_size": 12.3}}}, {"quantity": "the film's gap, in eV", "methods_and_checks": ["Single points, in VASP unless another code is named, on r²SCAN+rVV10 structures that the learned potential PET-MAD searched, at 0 K with static nuclei. One-shot HSE06 is HSE06's energy and levels on r²SCAN+rVV10's orbitals, without self-consistency. The crystals' ionisation energies in HSE06, one-shot or self-consistent, against 9 from photoemission on oxides and GaN: 7% off on average (our mark is 10%), and 3 are too large in size; the changes between them are 71% off (mark 50%), and 24 of 27 go the right way. This missed our marks. A search with twice the effort, from another seed, found a lower form, by over 0.02 J/m², in 3 of 34 films with an ending or moved ions that keep their phase. The largest gain was 0.09 J/m², or 8% of their mean surface energy. The records give the forms so found, but a film with no such start may have missed as much. With hydrogen on the faces, the levels depend on which of several nearly tied arrangements is lowest. In 33 of our first 94 watered films with several forms, those within 0.1 eV of each other differed by over 0.5 eV in the vacuum's step, and by up to 1.9 eV, or 30% of an ionisation energy. One-shot gaps are wider than self-consistent ones by 10% in TiO2, 32% in CeO2, and within 5% of them in our other compounds that had both."], "members": [{"member": "n = 1", "r²SCAN+rVV10": 3.03, "one-shot HSE06": 4.02, "HSE06": 3.93}, {"member": "n = 2", "r²SCAN+rVV10": 3.52, "one-shot HSE06": 4.48, "HSE06": 4.4}], "agreement": {"margin": 0.05, "all methods": {"on_each_member's_sign": {"agree": 2, "disagree": 0}, "on_each_pair's_order": {"agree": 1, "disagree": 0}}, "one-shot HSE06 against r²SCAN+rVV10": {"on_each_member's_sign": {"agree": 2, "disagree": 0}, "on_each_pair's_order": {"agree": 1, "disagree": 0}, "mean_difference": 0.975, "mean_absolute_difference_as_percent_of_the_mean_size": 29.8, "mean_absolute_difference_in_changes_between_members_as_percent_of_their_mean_size": 6.1}, "HSE06 against r²SCAN+rVV10": {"on_each_member's_sign": {"agree": 2, "disagree": 0}, "on_each_pair's_order": {"agree": 1, "disagree": 0}, "mean_difference": 0.89, "mean_absolute_difference_as_percent_of_the_mean_size": 27.2, "mean_absolute_difference_in_changes_between_members_as_percent_of_their_mean_size": 4.1}}}, {"quantity": "the crystal's ionisation energy through the film's faces, as their mean, in eV", "methods_and_checks": ["Single points, in VASP unless another code is named, on r²SCAN+rVV10 structures that the learned potential PET-MAD searched, at 0 K with static nuclei. One-shot HSE06 is HSE06's energy and levels on r²SCAN+rVV10's orbitals, without self-consistency. The crystals' ionisation energies in HSE06, one-shot or self-consistent, against 9 from photoemission on oxides and GaN: 7% off on average (our mark is 10%), and 3 are too large in size; the changes between them are 71% off (mark 50%), and 24 of 27 go the right way. This missed our marks. A search with twice the effort, from another seed, found a lower form, by over 0.02 J/m², in 3 of 34 films with an ending or moved ions that keep their phase. The largest gain was 0.09 J/m², or 8% of their mean surface energy. The records give the forms so found, but a film with no such start may have missed as much. With hydrogen on the faces, the levels depend on which of several nearly tied arrangements is lowest. In 33 of our first 94 watered films with several forms, those within 0.1 eV of each other differed by over 0.5 eV in the vacuum's step, and by up to 1.9 eV, or 30% of an ionisation energy. One-shot gaps are wider than self-consistent ones by 10% in TiO2, 32% in CeO2, and within 5% of them in our other compounds that had both."], "members": [{"member": "n = 1", "r²SCAN+rVV10": 6.68, "one-shot HSE06": 7.42, "HSE06": 7.38}, {"member": "n = 2", "r²SCAN+rVV10": 6.01, "one-shot HSE06": 6.75, "HSE06": 6.65}], "agreement": {"margin": 0.05, "all methods": {"on_each_member's_sign": {"agree": 2, "disagree": 0}, "on_each_pair's_order": {"agree": 1, "disagree": 0}}, "one-shot HSE06 against r²SCAN+rVV10": {"on_each_member's_sign": {"agree": 2, "disagree": 0}, "on_each_pair's_order": {"agree": 1, "disagree": 0}, "mean_difference": 0.74, "mean_absolute_difference_as_percent_of_the_mean_size": 11.7, "mean_absolute_difference_in_changes_between_members_as_percent_of_their_mean_size": 0.0}, "HSE06 against r²SCAN+rVV10": {"on_each_member's_sign": {"agree": 2, "disagree": 0}, "on_each_pair's_order": {"agree": 1, "disagree": 0}, "mean_difference": 0.67, "mean_absolute_difference_as_percent_of_the_mean_size": 10.6, "mean_absolute_difference_in_changes_between_members_as_percent_of_their_mean_size": 9.0}}}, {"quantity": "the energy of the change from the bare film, against free NH3 and H2O at 0 K, in eV for each (O replaced by NH)", "methods_and_checks": ["Single points, in VASP unless another code is named, on r²SCAN+rVV10 structures that the learned potential PET-MAD searched, at 0 K with static nuclei. One-shot HSE06 is HSE06's energy and levels on r²SCAN+rVV10's orbitals, without self-consistency. It hasn't been checked against measurements. A search with twice the effort, from another seed, found a lower form, by over 0.02 J/m², in 3 of 34 films with an ending or moved ions that keep their phase. The largest gain was 0.09 J/m², or 8% of their mean surface energy. The records give the forms so found, but a film with no such start may have missed as much."], "members": [{"member": "n = 1", "r²SCAN+rVV10": 1.081, "r²SCAN": 1.117, "PBEsol": 1.037, "LDA": 1.017, "one-shot HSE06": 1.05, "HSE06": 1.051}, {"member": "n = 2", "r²SCAN+rVV10": 1.031, "r²SCAN": 1.067, "PBEsol": 0.918, "LDA": 0.902, "one-shot HSE06": 0.956, "HSE06": 0.955}], "agreement": {"margin": 0.03, "all methods": {"on_each_member's_sign": {"agree": 2, "disagree": 0}, "on_each_pair's_order": {"agree": 1, "disagree": 0}}, "r²SCAN against r²SCAN+rVV10": {"on_each_member's_sign": {"agree": 2, "disagree": 0}, "on_each_pair's_order": {"agree": 1, "disagree": 0}, "mean_difference": 0.036, "mean_absolute_difference_as_percent_of_the_mean_size": 3.4, "mean_absolute_difference_in_changes_between_members_as_percent_of_their_mean_size": 0.0}, "PBEsol against r²SCAN+rVV10": {"on_each_member's_sign": {"agree": 2, "disagree": 0}, "on_each_pair's_order": {"agree": 1, "disagree": 0}, "mean_difference": -0.0785, "mean_absolute_difference_as_percent_of_the_mean_size": 7.4, "mean_absolute_difference_in_changes_between_members_as_percent_of_their_mean_size": 138.0}, "LDA against r²SCAN+rVV10": {"on_each_member's_sign": {"agree": 2, "disagree": 0}, "on_each_pair's_order": {"agree": 1, "disagree": 0}, "mean_difference": -0.0965, "mean_absolute_difference_as_percent_of_the_mean_size": 9.1, "mean_absolute_difference_in_changes_between_members_as_percent_of_their_mean_size": 130.0}, "one-shot HSE06 against r²SCAN+rVV10": {"on_each_member's_sign": {"agree": 2, "disagree": 0}, "on_each_pair's_order": {"agree": 1, "disagree": 0}, "mean_difference": -0.053, "mean_absolute_difference_as_percent_of_the_mean_size": 5.0, "mean_absolute_difference_in_changes_between_members_as_percent_of_their_mean_size": 88.0}, "HSE06 against r²SCAN+rVV10": {"on_each_member's_sign": {"agree": 2, "disagree": 0}, "on_each_pair's_order": {"agree": 1, "disagree": 0}, "mean_difference": -0.053, "mean_absolute_difference_as_percent_of_the_mean_size": 5.0, "mean_absolute_difference_in_changes_between_members_as_percent_of_their_mean_size": 92.0}}}, {"quantity": "the mean surface stress, in N/m", "methods_and_checks": ["Single points, in VASP unless another code is named, on r²SCAN+rVV10 structures that the learned potential PET-MAD searched, at 0 K with static nuclei. One-shot HSE06 is HSE06's energy and levels on r²SCAN+rVV10's orbitals, without self-consistency. It hasn't been checked against measurements. A search with twice the effort, from another seed, found a lower form, by over 0.02 J/m², in 3 of 34 films with an ending or moved ions that keep their phase. The largest gain was 0.09 J/m², or 8% of their mean surface energy. The records give the forms so found, but a film with no such start may have missed as much."], "members": [{"member": "n = 1", "r²SCAN+rVV10": 3.1}, {"member": "n = 2", "r²SCAN+rVV10": -0.11}]}]}